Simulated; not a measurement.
{"formula": "CaIn2S4", "space_group": "Cccm", "property": "orbital make-up of the electronic states", "method": {"name": "r²SCAN, with Löwdin's projections of the states", "program": "our DFT code", "known_error": "In our tests on 61 crystals, our DFT code and VASP agreed within 0.05 eV on a centre and 1 point on a share nine times in ten, but another choice of orbitals often changes a share by 10 to 60% of itself, and typically moves a centre by 0.1 eV, or by 0.3 for an early metal's d and 0.7 for a metal's p."}, "notes": ["Our DFT code projects the states on free atoms' orbitals, made orthogonal by Löwdin's method, and our own script averages over energy, so counts and shares are approximate.", "A shell's centre is the mean energy of the middle 80% of its filled states, over all its element's atoms, and its marks are the means around their 10% and 90% points. Its count includes its share of the bonds, so a formally empty shell has one too.", "Energies are from the valence-band top, and states are counted down to −17 eV. A shell may have gaps between its marks, so its centre is a mean and needn't be a level. Weight in a distant band can pull a mark far out, and the centre too.", "The shares of the highest filled and the lowest empty state are means over any states that are degenerate with them. Those within 0.3 eV can differ, since a flatter band nearby can outweigh that state.", "The rest of the states lies in shells that aren't named, such as most elements' outer s, or in no orbital, as between the atoms. Most metals' empty p shells aren't projected on, so their neighbours' counts and shares take in part of that weight.", "The empty d shell of Ca is projected on for the shares, and not for the counts.", "The d shell of Ca is wide enough to take in part of the neighbours' states, so its weight in the filled states can be too high.", "These states are calculated without spin–orbit coupling, which would split In 5p.", "The remaining notes are on the crystal's structure and ground state.", "The gap in r²SCAN is typically 20 to 30% too narrow, by our tests."], "values": {"filled_shells": {"In 5s": {"electrons_per_atom": 0.9, "centre_eV": -5.73, "lower_mark_eV": -12.4, "upper_mark_eV": -3.0}, "In 5p": {"electrons_per_atom": 1.5, "centre_eV": null, "lower_mark_eV": null, "upper_mark_eV": -1.3}, "S 3p": {"electrons_per_atom": 4.8, "centre_eV": -1.81, "lower_mark_eV": -4.3, "upper_mark_eV": -0.5}}, "shares_within_0.3_eV_of_the_valence_band_top_percent": {"S 3p": 94, "Ca 3d": 2, "In 5p": 1, "the rest": 2}, "shares_within_0.3_eV_of_the_conduction_band_bottom_percent": {"In 5s": 46, "S 3p": 30, "Ca 3d": 7, "In 5p": 6, "the rest": 12}, "shares_of_the_highest_filled_state_percent": {"S 3p": 95, "In 5p": 2, "Ca 3d": 1, "the rest": 2}, "shares_of_the_lowest_empty_state_percent": {"In 5s": 33, "S 3p": 25, "In 5p": 2, "the rest": 39}}, "structure": {"cell": {"a": 6.544, "b": 10.208, "c": 10.259}, "sites": [["Ca", "4a", 0, 0, 0.25], ["In", "8l", 0.0036, 0.2813, 0], ["S", "8k", 0.25, 0.25, 0.1818], ["S", "8l", 0.2117, 0.9292, 0]], "relaxed_in": "r²SCAN", "starting_structure": "a calculated one from the Open Quantum Materials Database"}, "ground_state": {"method": "r²SCAN", "program": "our DFT code", "energy_above_hull_meV_per_atom": 41, "magnetic_order": "none"}, "notes_on_the_results": {"notes": ["Part of In 5p lies far down, among the s bands, which pull its lower mark down to −12.2 eV, and can pull its centre too, which comes out at −5.63 eV, so neither is given as a value."]}, "run_times": {"this_property": ["Our DFT code, r²SCAN single point with density of states, 2 runs (14 atoms, 75 k-points, 600-point k-mesh for the density of states): 22 to 28 s each on 16 vCPUs (AMD EPYC).", "Of these, the runs added for the analysis of the shells (methods run: r²SCAN) used 5.9 vCPU-minutes.", "Of these, the runs added for the analysis of the band edges (methods run: r²SCAN) used 7.5 vCPU-minutes.", "A calculation may also rest on runs that weren't added for it."]}}